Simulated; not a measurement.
{"formula": "CaZnGe2O6", "space_group": "C2/c", "property": "refractive index and optical absorption", "method": {"name": "r²SCAN by independent particles, moved to HSE06's gap, without excitons, local fields, phonons or spin–orbit coupling", "program": "dft", "known_error": "In our tests on 54 crystals with direct gaps over 1.2 eV, it missed the refractive index measured below the gap by 3% on average, while Abbe numbers were about a quarter too high, and absorption near the edge was often only half the measured."}, "notes": ["The remaining notes are on the crystal's structure and ground state.", "A crystal with this formula and space group has been made, but this one began from another, predicted structure, and needn't have the same arrangement of atoms.", "The gap in r²SCAN is typically 20 to 30% too narrow, by our tests."], "structure": {"cell": {"a": 10.105, "b": 9.946, "c": 5.667, "beta": 110.44}, "sites": [["Ca", "4e", 0, 0.1075, 0.25], ["Zn", "4e", 0, 0.7719, 0.25], ["Ge", "8f", 0.1907, 0.4185, 0.2034], ["O", "8f", 0.1127, 0.2657, 0.0893], ["O", "8f", 0.1245, 0.0842, 0.6749], ["O", "8f", 0.1369, 0.459, 0.4619]], "relaxed_in": "r²SCAN", "starting_structure": "a calculated one from the Alexandria database"}, "values": {"refractive_index_at_long_wavelengths": 1.73, "electronic_permittivity": 3.0, "refractive_index_at_589_nm": 1.76, "refractive_index_at_589_nm_by_polarisation": {"at 9° from a": 1.74, "along b": 1.75, "nearly perpendicular to the ab plane": 1.78}, "birefringence_at_long_wavelengths": 0.04, "birefringence_at_589_nm": 0.041, "abbe_number": 46, "onset_of_direct_absorption_at_1_per_μm_eV": 4.93, "onset_above_band_gap_eV": 0.04, "onset_of_direct_absorption_at_10_per_μm_eV": 5.9, "direct_absorption_at_589_nm_per_μm": 0, "efficiency_of_an_ideal_solar_cell_0.5_μm_thick_by_direct_absorption_percent": 0.0}, "ground_state": {"method": "r²SCAN", "program": "dft", "energy_above_hull_meV_per_atom": 35, "magnetic_order": "none"}, "notes_on_the_results": {"notes": ["Every transition is moved up by 1.19 eV, which makes the least direct gap 4.89 eV, as in HSE06. That is also its band gap, to within 0.02 eV.", "The transition across r²SCAN's least direct gap, at Γ, is allowed: its Kane energy 2|p|²/m is 1.82 eV, as a mean over polarisations. Another strong transition lies only 0.04 eV higher, and isn't counted.", "Some polarisation reaches 1 per μm at 4.89 eV, and at 5.19 eV all of them do, a spread of 0.30 eV. The first polarisation lies at 13° from a and the last at 33° from c, 89° apart.", "Up to 12 eV, the mean ε₂, smoothed by 0.1 eV, has a peak of 2.9 at 9.6 eV.", "The onsets share the error of HSE06's gap. In our tests on crystals other than halides to which it gave 4 to 6 eV, HSE06 missed 14 measured band gaps by 0.4 eV on average, nearly always too narrow, and 28 edges of absorption by as much, either way.", "The remaining notes are on the crystal's structure and ground state.", "Another structure of this formula, a measured one (COD 2014615) in space group C2/c too but with its atoms arranged differently, lies 25 meV per atom below the crystal."]}, "run_times": {"this_property": ["HSE06 single point with band energies (20 atoms, 24 k-points, bands at 6 k-points): 20 s on 16 vCPUs (AMD EPYC).", "r²SCAN single point with independent-particle optics (20 atoms, 75 k-points, 155 bands, k·p interpolation between the k-points): 77 s on 4 vCPUs (AMD EPYC).", "r²SCAN single point with independent-particle optics (20 atoms, 75 k-points, 1 k-point for the optics, 45 empty bands): 31 s on 4 vCPUs (AMD EPYC).", "Together these used 13 vCPU-minutes."]}}